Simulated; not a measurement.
{"formula": "MgMnS2", "space_group": "R3m", "property": "a calculation that gave no result", "of": {"calculation": "magnetocrystalline anisotropy", "settings": {"functional": "r2SCAN", "self-consistent": false}}, "method": {"name": "magnetocrystalline anisotropy, for the crystal as relaxed in r²SCAN", "program": "dft"}, "notes": ["The remaining notes are on the crystal's structure and ground state.", "r²SCAN can choose the wrong magnetic order, or give one to a crystal that really has none."], "caution": "The crystal's structure or ground state is in some doubt; see the notes after the results.", "structure": {"cell": {"a": 3.968, "c": 19.458}, "sites": [["Mg", "3a", 0, 0, 0], ["Mn", "3a", 0, 0, 0.5], ["S", "3a", 0, 0, 0.3757], ["S", "3a", 0, 0, 0.8737]], "relaxed_in": "r²SCAN", "starting_structure": "a calculated one from the Alexandria database"}, "ground_state": {"method": "r²SCAN", "program": "dft", "energy_above_hull_meV_per_atom": 27, "magnetic_order": "antiferromagnetic"}, "notes_on_the_results": {"notes": ["The anisotropy is not settled, since spin–orbit coupling cants the spins or mixes the levels too strongly for second variation to hold. Second variation gives K = 0.119 MJ/m³, which isn't given as a value. Spin–orbit coupling is added to the collinear state by second variation. In r²SCAN the spin moments within atomic spheres are Mn ±4.18 μB. Without spin–orbit coupling, and on a rough k-mesh, the gap is about 2.5 eV. The finest k-mesh has 288 points, with 193 empty bands and a smearing of 0.05 eV.", "The remaining notes are on the crystal's structure and ground state.", "A non-collinear magnetic order, of which none was calculated, is likely to be lower.", "In its magnetic order, a distortion shifts atoms by up to 0.02 Å, which is averaged out in the structure that is given.", "Without a U, the gap in r²SCAN of a compound with moments on an open d shell can be several times too narrow."]}, "run_times": {"this_calculation": ["r²SCAN single point with force-theorem magnetic anisotropy, 2 runs (16 atoms, 36 k-points, spin-polarised): 54 s and 4.0 min (288-point k-mesh for the non-self-consistent bands) on 16 vCPUs (AMD EPYC).", "pymatgen, Ewald sums of magnetic dipoles: 1 s on 4 vCPUs (AMD EPYC).", "Together these used 78 vCPU-minutes."]}}